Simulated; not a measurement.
{"formula": "Y3Mg3PdCuAu", "space_group": "P-6", "property": "orbital make-up of the electronic states", "method": {"name": "r²SCAN, with Löwdin's projections of the states", "program": "our DFT code", "known_error": "In our tests on 61 crystals, our DFT code and VASP agreed within 0.05 eV on a centre and 1 point on a share nine times in ten, but another choice of orbitals often changes a share by 10 to 60% of itself, and typically moves a centre by 0.1 eV, or by 0.3 for an early metal's d and 0.7 for a metal's p."}, "notes": ["Our DFT code projects the states on free atoms' orbitals, made orthogonal by Löwdin's method, and our own script averages over energy, so counts and shares are approximate.", "A shell's centre is the mean energy of the middle 80% of its filled states, over all its element's atoms, and its marks are the means around their 10% and 90% points. Its count includes its share of the bonds, so a formally empty shell has one too.", "Energies are from the Fermi level, and states are counted down to −12 eV, or −17 for Y 4d. A shell may have gaps between its marks, so its centre is a mean and needn't be a level. Weight in a distant band can pull a mark far out, and the centre too.", "Densities of states are of both spins, and are converged to about 5%, except beside narrow peaks and in dips. Those at the Fermi level are averaged over about 0.1 eV, so beside a steep edge they take in its tail.", "The d shell of Y is wide enough to take in part of the neighbours' states, so its weight in the filled states and at the Fermi level can be too high.", "These states are calculated without spin–orbit coupling, which would split Au 5d."], "caution": "Some of these results are doubtful; see the notes after them.", "structure": {"cell": {"a": 7.593, "c": 3.941}, "sites": [["Y", "3j", 0.3266, 0.0771, 0], ["Mg", "3k", 0.0921, 0.665, 0.5], ["Pd", "1b", 0, 0, 0.5], ["Cu", "1c", "1/3", "2/3", 0], ["Au", "1f", "2/3", "1/3", 0.5]], "relaxed_in": "r²SCAN", "starting_structure": "a calculated one from the Open Quantum Materials Database"}, "values": {"filled_shells": {"Y 4d": {"electrons_per_atom": 2.3, "centre_eV": -1.87, "lower_mark_eV": -4.7, "upper_mark_eV": -0.2}, "Pd 4d": {"electrons_per_atom": 9.4, "centre_eV": -3.45, "lower_mark_eV": -3.8, "upper_mark_eV": -2.8}, "Cu 3d": {"electrons_per_atom": 9.8, "centre_eV": -3.14, "lower_mark_eV": -3.5, "upper_mark_eV": -2.8}, "Au 5d": {"electrons_per_atom": 9.6, "centre_eV": -5.2, "lower_mark_eV": -5.4, "upper_mark_eV": -4.6}}, "states_at_the_fermi_level_per_eV_per_atom": 0.77, "mean_states_per_eV_per_atom_in_ranges_from_the_fermi_level": {"−1.5 to 0 eV": 0.5, "−0.3 to 0 eV": 0.81, "0 to 0.3 eV": 0.69, "0 to 1.5 eV": 0.62}, "shares_at_the_fermi_level_percent": {"Y 4d": 54, "Pd 4d": 2, "Cu 3d": 1, "Au 5d": 1, "the rest": 42}, "states_at_the_fermi_level_per_eV_per_atom_of_its_element": {"Y 4d": 1.23, "Pd 4d": 0.12, "Cu 3d": 0.082, "Au 5d": 0.067}}, "ground_state": {"method": "r²SCAN", "program": "our DFT code", "energy_above_hull_meV_per_atom": 1, "magnetic_order": "none"}, "notes_on_the_results": {"notes": ["Within 1.5 eV of the Fermi level the density of states, per eV and atom and averaged over about 0.1 eV, is highest (0.89) at +1.45 eV. Within 1.5 eV of the Fermi level it is lowest (0.24) at −1.20 eV.", "The rest of the states lies in shells that aren't named, such as most elements' outer s, or in no orbital, as between the atoms. At the Fermi level it is so large that the named shells are a poor description. Most metals' empty p shells aren't projected on, so their neighbours' counts and shares take in part of that weight."]}, "run_times": {"this_property": ["Our DFT code, r²SCAN single point with density of states (9 atoms, 324 k-points, 1,700-point k-mesh for the density of states): 25 s on 16 vCPUs (AMD EPYC)."]}}